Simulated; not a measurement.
{"formula": "C12H8CoN10", "space_group": "C2/m", "property": "refractive index and optical absorption", "method": {"name": "r²SCAN+rVV10 by independent particles, moved to HSE06's gap, without excitons, local fields, phonons or spin–orbit coupling", "program": "dft", "known_error": "We have no test on magnets, and in our tests on 54 other crystals with direct gaps over 1.2 eV, it missed the refractive index measured below the gap by 3% on average."}, "notes": ["HSE06 can open a false gap in a magnetic chalcogenide, pnictide or intermetallic compound of V, Cr, Fe, Co or Ni that is really a metal, or make a real gap far too wide: in one of our tests three times the measured one.", "The onsets share the error of HSE06's gap. In our tests on 44 magnetic insulators of 3d metals, HSE06 missed the measured gap, mostly an edge of absorption, by 0.7 eV on average, and was usually too wide.", "The remaining notes are on the crystal's structure and ground state.", "Without a U, the gap in r²SCAN+rVV10 of a compound with moments on an open d shell can be several times too narrow.", "r²SCAN+rVV10 can choose the wrong magnetic order, or give one to a crystal that really has none."], "caution": "Some of these results are doubtful; see the notes after them.", "structure": {"cell": {"a": 16.27, "b": 7.301, "c": 6.175, "beta": 106.2}, "sites": [["Co", "2a", 0, 0, 0], ["C", "4i", 0.1244, 0, 0.7566], ["C", "4i", 0.2054, 0, 0.7232], ["C", "4i", 0.2576, 0, 0.1212], ["C", "4i", 0.2747, 0, 0.9126], ["C", "8j", 0.0546, 0.3459, 0.3106], ["N", "4i", 0.1131, 0, 0.9631], ["N", "4i", 0.179, 0, 0.146], ["N", "4i", 0.4162, 0, 0.5935], ["N", "8j", 0.0332, 0.201, 0.2366], ["H", "4i", 0.0671, 0, 0.6174], ["H", "4i", 0.2106, 0, 0.5519], ["H", "4i", 0.3087, 0, 0.2777], ["H", "4i", 0.34, 0, 0.9028]], "relaxed_in": "r²SCAN+rVV10", "starting_structure": "a measured one from the Crystallography Open Database"}, "values": {"refractive_index_at_long_wavelengths": 1.77, "electronic_permittivity": 3.14, "refractive_index_at_589_nm": 1.82, "refractive_index_at_589_nm_by_polarisation": {"nearly perpendicular to the ab plane": 1.75, "along b": 1.82, "at 5° from a": 1.88}, "birefringence_at_long_wavelengths": 0.098, "birefringence_at_589_nm": 0.133, "abbe_number": 22, "onset_of_direct_absorption_at_1_per_μm_eV": 3.72, "onset_above_band_gap_eV": 0.67, "onset_of_direct_absorption_at_10_per_μm_eV": 3.83, "direct_absorption_at_589_nm_per_μm": 0, "efficiency_of_an_ideal_solar_cell_0.5_μm_thick_by_direct_absorption_percent": 1.1}, "ground_state": {"method": "r²SCAN+rVV10", "program": "dft", "energy_above_hull_meV_per_atom": 331, "magnetic_order": "ferromagnetic"}, "notes_on_the_results": {"notes": ["Every transition is moved up by 1.70 eV, which makes the least direct gap 3.10 eV, as in HSE06. The band gap in HSE06 is 3.04 eV, and without a phonon or the flip of a spin nothing is absorbed between the two.", "The transition across r²SCAN+rVV10's least direct gap, at Γ, is forbidden or nearly so: its Kane energy 2|p|²/m is under 0.01 eV. No transition at that point up to 3.0 eV higher has a mean Kane energy of 1 eV.", "Direct absorption that is under 1 per μm, but can still matter in a thick piece, begins at the least direct gap of 3.10 eV.", "Some polarisation reaches 1 per μm at 3.18 eV, but from 3.29 to 3.66 eV none does, and only at 4.72 eV do they all. The first polarisation lies at 31° from a and the last nearly perpendicular to the ab plane, 50° apart. In between, the strongest absorption falls back to 0.15 per μm, at 3.41 eV.", "Up to 10 eV, the mean ε₂, smoothed, has 6 peaks, of which the lowest in energy and the most prominent are 1.4 at 4.0 eV, 4.2 at 6.9 eV, 4.2 at 7.4 eV and 4.3 at 8.1 eV.", "Sunlight (AM1.5G) offers 1.6 mA/cm² above the band gap of 3.04 eV, of which a film 500 nm thick on a mirror, with no reflection at its front, absorbs 0.4 by direct transitions. With only the radiative loss of a perfect absorber with that gap, a film's efficiency would be 1.1%. That is as uncertain as the absorption near the edge.", "The shift exceeds the gap that it corrects, so the strength of the absorption near the edge is uncertain. Where that absorption is strong, the index is uncertain too, even at long wavelengths. In a magnet one shift for all transitions is crude, and those within an ion's own shell, which colour many such crystals, are missing. Local fields would lower the index and the absorption most for light polarised perpendicular to its chains.", "A weaker band lies below the main absorption, and the onset at 1 per μm may be either's.", "The remaining notes are on the crystal's structure and ground state.", "Its volume ends 7% smaller than in the measured structure from which it began. The calculation leaves out thermal and zero-point expansion.", "An atom of Co has a shortest bond of 1.92 Å, against 2.11 in the starting structure. So it may have ended in a lower spin state than the real crystal's, and then the structure, moments and gap aren't the real one's."]}, "run_times": {"this_property": ["HSE06 single point with band energies (31 atoms, 30 k-points, bands at 4 k-points, spin-polarised): 1.7 min on 16 vCPUs (AMD EPYC).", "r²SCAN+rVV10 single point with independent-particle optics, 2 runs (31 atoms, 120 k-points, spin-polarised): 59 s (1 k-point for the optics, 44 empty bands) and 13 min (87 empty bands) on 16 vCPUs (AMD EPYC).", "Together these used 4.3 vCPU-hours."]}}